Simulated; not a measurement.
{"formula": "Y2RuSi", "space_group": "P2_1/m", "property": "band gap", "method": {"name": "HSE06, without phonons or spin–orbit coupling", "program": "dft", "known_error": "In our tests HSE06 closed several narrow gaps, of up to 0.3 eV, and an optical one of 0.75 eV. A zero can also be false where the real crystal has a lower symmetry."}, "structure": {"cell": {"a": 5.901, "b": 3.753, "c": 8.343, "beta": 108}, "sites": [["Y", "2e", 0.2041, 0.25, 0.42], ["Y", "2e", 0.7217, 0.25, 0.9397], ["Ru", "2e", 0.1314, 0.25, 0.7805], ["Si", "2e", 0.6469, 0.25, 0.2819]], "relaxed_in": "r²SCAN", "starting_structure": "a calculated one from the Alexandria database"}, "values": {"band_gap_eV": 0.0}, "ground_state": {"method": "r²SCAN", "program": "dft", "energy_above_hull_meV_per_atom": 72, "band_gap_eV": 0.0, "magnetic_order": "none"}, "run_times": {"this_property": ["HSE06 single point with band energies (8 atoms, 96 k-points, bands at 15 k-points): 29 s on 16 vCPUs (Intel Xeon)."]}}